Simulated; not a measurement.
{"formula": "CeY2In3Te6", "space_group": "C2/m", "property": "electric field gradients and quadrupole couplings", "method": {"name": "r²SCAN+rVV10", "program": "dft", "known_error": "In our tests on 74 crystals, none a known magnet or with a U, 83 quadrupole couplings lay typically 10% from the measured ones, but small ones can be far off, and in four salts with nearly degenerate d orbitals Fe's Mössbauer splittings were mostly 1.6 to 3 times too large."}, "notes": ["The gradients are for atoms at rest. Vzz is the tensor's principal value of largest size. A coupling is the size of eQVzz/h, for the isotope's tabulated quadrupole moment Q (Stone, IAEA, INDC(NDS)-0833, 2021). A site's number counts its element's sites in the structure's order.", "Spin–orbit coupling is left out, which can move the gradients at and beside Ce, In and Te. In our tests it moved some heavy elements' by next to nothing, and Bi's in Bi₂Se₃ by over half.", "The gradients are those of the magnetic state, whose order, uneven filling of the orbitals or slight distortion can give a site a gradient or an asymmetry that the structure's symmetry forbids. Where it makes a site's atoms differ, the largest is given. An NQR line leaves out the hyperfine field of that order, which would split it.", "The remaining notes are on the crystal's structure and ground state.", "r²SCAN leaves the 4f electron of trivalent Ce at the Fermi level, which can make an insulator a metal. A partly filled 4f shell has several states in r²SCAN, and a calculation can end in one that is up to 0.1 eV per atom above the lowest.", "The ground state leaves out spin–orbit coupling, which may narrow or close its gap.", "Beside the open 4f shell of trivalent Ce, Eu or Yb, the gap in r²SCAN+rVV10 usually opens at the 4f levels, and was 4 to 8 times too narrow in our tests on five oxides.", "r²SCAN+rVV10 can choose the wrong magnetic order, or give one to a crystal that really has none."], "caution": "Some of these results are doubtful; see the notes after them.", "values": {"sites": {"Ce": {"Vzz_1e21_V_per_m2": null}, "Y": {"Vzz_1e21_V_per_m2": -0.6, "asymmetry": 0.48}, "In1": {"Vzz_1e21_V_per_m2": -2.01, "asymmetry": 0.21, "Vzz_axis": "towards a neighbouring Te", "isotope": "115In", "quadrupole_coupling_size_MHz": 37.5, "highest_NQR_line_MHz": 6.23}, "In2": {"Vzz_1e21_V_per_m2": 1.09, "asymmetry": 0.99, "isotope": "115In", "quadrupole_coupling_size_MHz": 20.4, "highest_NQR_line_MHz": 3.12}, "Te1": {"Vzz_1e21_V_per_m2": 4.85, "asymmetry": 0.58}, "Te2": {"Vzz_1e21_V_per_m2": 5.06, "asymmetry": 0.52}}}, "structure": {"cell": {"a": 7.684, "b": 13.299, "c": 8.408, "beta": 107.71}, "sites": [["Ce", "2a", 0, 0, 0], ["Y", "4g", 0, 0.333, 0], ["In", "2d", 0, 0.5, 0.5], ["In", "4h", 0, 0.1646, 0.5], ["Te", "4i", 0.2687, 0, 0.7782], ["Te", "8j", 0.2463, 0.1712, 0.225]], "relaxed_in": "r²SCAN+rVV10", "starting_structure": "a calculated one from the Alexandria database"}, "ground_state": {"method": "r²SCAN+rVV10", "program": "dft", "energy_above_hull_meV_per_atom": 33, "magnetic_order": "ferromagnetic", "kind_of_order_is_decided_in_this_method": false}, "notes_on_the_results": {"notes": ["In 10²¹ V/m², Vzz comes out as −0.65 (asymmetry 0.37) at Ce. That isn't given as a value, since the f shell may be partly filled, and this calculation can't be relied on for which of its orbitals are filled.", "By Löwdin's projections, In1's p orbital along the axis of Vzz holds 0.39 electrons, and the two across it 0.35 each on average; In2's p orbital along the axis of Vzz holds 0.35 electrons, and the two across it 0.38 each on average. These counts move charge from anions to cations, so they compare only between sites with like neighbours, and to about 0.03 electron. In our tests an imbalance of under 0.2 electron followed the gradient poorly.", "Where the asymmetry is near 1, Vzz's sign and axis say little.", "The remaining notes are on the crystal's structure and ground state.", "The magnetic order is undecided, since the runs disagree on how the lowest states rank.", "The magnetic order is in doubt, since the runs that ranked the orders may have filled the orbitals differently."]}, "run_times": {"this_property": ["r²SCAN+rVV10 single point with electric field gradients (12 atoms, 240 k-points, spin-polarised): 5.8 min on 16 vCPUs (Intel Xeon).", "r²SCAN+rVV10 single point (12 atoms, 240 k-points, spin-polarised): 1.7 min on 16 vCPUs (AMD EPYC).", "Together these used 2.0 vCPU-hours."]}}